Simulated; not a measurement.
{"formula": "ZnIn2SnP4", "space_group": "I-42m", "property": "Seebeck coefficient against doping and temperature", "of": {"carriers": "holes"}, "method": {"name": "Boltzmann equation at a constant relaxation time, on HSE06's bands with spin–orbit coupling, as our own script fitted them to its levels and r²SCAN's", "program": "The DFT code and BoltzTraP2 26.3.1"}, "notes": ["BoltzTraP2 interpolated the bands from 212 k-points that symmetry leaves distinct, and misses further points near the edges by about 2 meV.", "Each mass is that of one parabolic band with as many holes and the same conductivity or Seebeck coefficient.", "The values without an axis are for grains of all orientations side by side.", "While one sign of carrier conducts, the coefficient depends on how the relaxation time changes with energy, and not on its length. The second set of values has scattering in proportion to the density of states, which in doped crystals missed measurements by more, nearly always falling short, and sometimes had the wrong sign.", "Doping only moves the Fermi level in the static crystal's bands, which is crude at 10²¹ per cm³. Phonon drag and polarons are left out, and whether the crystal can be so doped or so heated isn't calculated."], "caution": "Some of these results are doubtful; see the notes after them.", "structure": {"cell": {"a": 5.775, "c": 11.587}, "sites": [["Zn", "2a", 0, 0, 0], ["In", "4d", 0, 0.5, 0.25], ["Sn", "2b", 0, 0, 0.5], ["P", "8i", 0.2401, 0.2401, 0.1189]], "relaxed_in": "r²SCAN", "starting_structure": "a calculated one, made by putting other elements into a structure from the Materials Project or the Crystallography Open Database and relaxing it with the learned potential PET-OMat"}, "values": {"net_doping_per_cm3": [1e+18, 1e+19, 1e+20, 1e+21], "seebeck_coefficient_microvolt_per_K": {"300 K": [491, 300, 143, 44], "600 K": [614, 417, 232, 84], "900 K": [677, 479, 286, 118]}, "seebeck_coefficient_with_scattering_by_density_of_states_microvolt_per_K": {"300 K": [372, 195, 79, 27], "600 K": [516, 323, 158, 53], "900 K": [593, 398, 215, 77]}, "seebeck_coefficient_by_axis_microvolt_per_K": {"a": {"300 K": [487, 296, 141, 44], "600 K": [612, 415, 230, 85], "900 K": [676, 478, 286, 118]}, "c": {"300 K": [500, 309, 149, 44], "600 K": [620, 423, 235, 83], "900 K": [680, 482, 288, 117]}}, "conductivity_over_relaxation_time_1e18_per_ohm_m_s": {"300 K": [0.056, 0.56, 5.4, 54], "600 K": [0.055, 0.55, 5.4, 54], "900 K": [0.054, 0.54, 5.4, 53]}, "conductivity_over_relaxation_time_by_axis_1e18_per_ohm_m_s": {"a": {"300 K": [0.059, 0.58, 5.5, 54], "600 K": [0.056, 0.56, 5.5, 54], "900 K": [0.054, 0.54, 5.4, 53]}, "c": {"300 K": [0.051, 0.51, 5.2, 54], "600 K": [0.053, 0.53, 5.3, 53], "900 K": [0.053, 0.53, 5.3, 52]}}, "undoped_seebeck_coefficient_microvolt_per_K": {"900 K": -443}, "undoped_seebeck_coefficient_with_scattering_by_density_of_states_microvolt_per_K": {"900 K": -784}, "undoped_seebeck_coefficient_by_axis_microvolt_per_K": {"a": {"900 K": -454}, "c": {"900 K": -420}}, "undoped_conductivity_over_relaxation_time_1e18_per_ohm_m_s": {"900 K": 0.00065}, "undoped_conductivity_over_relaxation_time_by_axis_1e18_per_ohm_m_s": {"a": {"900 K": 0.00067}, "c": {"900 K": 0.00061}}, "undoped_carriers_of_each_sign_per_cm3": {"900 K": 2600000000000000.0}, "fermi_level_below_the_valence_band_top_eV": {"300 K": [-0.07, 0.0, 0.08, 0.29], "600 K": [-0.21, -0.09, 0.05, 0.28], "900 K": [-0.38, -0.2, -0.01, 0.27]}, "conductivity_mass_in_electron_masses": {"300 K": [0.5, 0.5, 0.52, 0.52], "600 K": [0.52, 0.52, 0.52, 0.53], "900 K": [0.52, 0.52, 0.52, 0.54]}, "seebeck_mass_in_electron_masses": {"300 K": [0.98, 1.0, 1.2, 1.5], "600 K": [1.3, 1.3, 1.4, 1.5], "900 K": [1.4, 1.4, 1.4, 1.5]}, "highest_power_factor_over_relaxation_time_1e10_W_per_m_K2_s": {"300 K": 13, "600 K": 41, "900 K": 74}, "doping_at_that_power_factor_per_cm3": {"300 K": 3e+20, "600 K": 5e+20, "900 K": 8e+20}, "seebeck_coefficient_at_that_power_factor_microvolt_per_K": {"300 K": 85, "600 K": 120, "900 K": 135}, "with_a_coefficient_of_at_least_100_microvolt_per_K": {"highest_power_factor_over_relaxation_time_1e10_W_per_m_K2_s": {"300 K": 13}, "doping_at_that_power_factor_per_cm3": {"300 K": 2e+20}, "seebeck_coefficient_at_that_power_factor_microvolt_per_K": {"300 K": 100}}, "gap_of_these_bands_eV": 1.44}, "ground_state": {"method": "r²SCAN", "program": "dft", "energy_above_hull_meV_per_atom": 8, "magnetic_order": "none"}, "notes_on_the_results": {"notes": ["The bands are r²SCAN's, corrected by a fit to HSE06's own levels at 46 k-points. Near the edges the fit misses a point that is left out of it by about 3 meV, on average.", "The bands have a gap of 1.44 eV, against a gap of 1.05 eV in r²SCAN with spin–orbit coupling.", "Within 0.3 eV of their top, the valence bands have maxima at Γ (one valley), at Γ (one valley, 0.03 eV lower) and at Γ (one valley, 0.12 eV lower).", "The undoped values hang on the gap, and the coefficient above all on the assumption that electrons and holes have the same relaxation time. At 900 K they hold only for a perfect crystal, since a real one's defects can outnumber so few carriers. At 900 K the coefficient can be tens of μV/K off, since the sums count no state over 18 kT from the Fermi level. At 300 and 600 K the gap is too wide for the sums to give them.", "The highest power factor is sought among the dopings of 10¹⁷ to 10²¹ per cm³ that give the coefficient the carriers' own sign, and leave the Fermi level within 0.5 eV of the gap. At 300 K its coefficient is under 100 μV/K in size, so the carriers' own conduction of heat would leave a poor thermoelectric.", "The remaining notes are on the crystal's structure and ground state.", "At its size, the gap in r²SCAN is typically 20 to 40% too narrow, by our tests, and can be under half the real one."], "on_the_method": {"known_error": "In our only tests with gaps over 1 eV in r²SCAN, on three oxides and TiCoSb, whose gaps reach 2.2 eV, it fell short of all 14 measured coefficients, typically by a third."}}, "run_times": {"this_property": ["r²SCAN+SOC single point with band energies, 4 runs (8 atoms, 75 k-points): from 12 s (bands at 27 k-points) to 26 s (bands at 110 k-points) on 16 vCPUs (AMD EPYC), summing to 75 s.", "r²SCAN+SOC single point with band energies, 2 runs (8 atoms, 75 k-points): 20 s (bands at 4 k-points) and 21 s (bands at 8 k-points) on 4 vCPUs (AMD EPYC).", "Gaussian-process model of a hybrid's correction to the bands, 3 runs: 2 s each on 4 vCPUs (AMD EPYC), summing to 6 s.", "HSE06+SOC single point with band energies, 2 runs (8 atoms, 32 k-points, light settings): 3.0 min (bands at 17 k-points) and 3.1 min (bands at 21 k-points) on 16 vCPUs (AMD EPYC).", "BoltzTraP2, band interpolation and Boltzmann transport (8 atoms, 14 bands, 212 irreducible k-points): 12 s on 4 vCPUs (AMD EPYC).", "BoltzTraP2, band interpolation and search for valleys (8 atoms, 14 bands, 212 irreducible k-points): 11 s on 4 vCPUs (AMD EPYC).", "Together these used 2.0 vCPU-hours."]}}